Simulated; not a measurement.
{"material": "amorphous SiO₂/largely crystalline HfO₂ with an oxide layer of Ce", "family": "dipole layers between amorphous silica and largely crystalline hafnia", "design": {"dopant": "Ce", "codopant": null, "share": 50}, "added_cations_1e14_per_cm2": {"Ce": 7.26}, "method": "Learned potentials made this structure. NEP89 quenched the two films, and PET-MAD relaxed them, and then, with every mass set to 25 u, melted the middle of the stack at 5000 K, held it at 3200 K for 4.5 ps, cooled it to 1400 K in 9 ps and then to 100 K, and relaxed it. r²SCAN at 500 eV (PAW, Γ point, dipole correction) then relaxed it for up to 12 steps, towards 0.12 eV/Å. Atoms tagged 0 stayed where the potentials put them, and those tagged 2 moved as one body. The undoped stacks' and crystalline oxides' values were calculated beforehand in the DFT code, with the same PAW files. A threshold shift is the vacuum step of a blank, which is the same stack with a layer of HfO₂, less this stack's.", "check_against_measurements": "This method missed its check: for six elements, differences between mean shifts were 0.32 V off, where 0.25 was allowed and predicting no change gives 0.44. That supports a large change's direction, and not its size. The other quantities are unchecked. No measured shift was compared for Ce.", "limits": "There is no silicon channel, gate metal or fixed charge, and the layer was put at the interface by hand. The potentials have no explicit long-range electrostatics. PET-MAD's energies favour large dipoles more than r²SCAN's do, so it probably exaggerates differences between layers. The slab's free faces can set its gap. The melt's height is fixed by an assumed volume for each oxide, which the added thickness mostly repeats.", "note": "This is one small glass. Its step scatters from glass to glass by 0.6 to 1.2 V, depending on the layer, so only the mean of many is a prediction. A state's shares are as the DFT code divides it among the atoms, and another division would give other shares.", "zero_of_the_shifts": "The blank only adds HfO₂ to HfO₂, which should shift nothing, yet its vacuum step lies 0.26 ± 0.05 V from that of the stack with no layer, for an unknown cause. So the zero of these shifts is unsure by about that much, and those from the blank were mostly more negative than the measured ones.", "threshold_shift_of_all_cells_V": {"mean": -0.481, "standard_error": 0.057, "cells": 124, "mean_from_the_stack_with_no_layer": -0.22}, "r2SCAN": {"vacuum_step_hafnia_less_silica_eV": -1.583, "slab_gap_eV": 1.83, "highest_filled_state_shares": {"O": 0.92, "Si": 0.0, "Hf": 0.02, "Ce": 0.06}, "lowest_empty_state_shares": {"O": 0.04, "Si": 0.0, "Hf": 0.0, "Ce": 0.96}, "threshold_shift_V": 0.577, "largest_force_left_eV_per_angstrom": 0.094, "dopants": {"Ce": {"effective_coordination_number": 5.1, "oxygen_bond_angstrom": 2.237, "share_of_its_oxygens_on_Si": 0.38, "share_of_its_oxygens_on_Hf": 0.38}}, "Si_O_Si_bridges": 42, "oxygens_on_one_Si": 12, "O_O_bonds": 0}, "structure_from_the_learned_potentials": {"cell_angstrom": [10.5, 10.5, 29.0], "elements": "O Si O Si O O O O O O Si O Si O O O O Si O Si O O O Si O O Si O O O O Si Si Si O O Si O Si O O O O O O O Si Si Si O Si O Si Si O Si O O O O Si O Si Si O O O O O O Si O O Hf O O Hf Hf Hf Hf O Hf O O Hf O Hf Hf Hf Hf O Hf O O O Hf O O Hf Hf O O O O O O O O O O O Hf Hf O O O O O Hf O Hf Hf O Hf Hf O O O Hf O O O O O O O Hf O O O O O O O O Ce O O O Ce O O O O O O Ce Ce O O O Ce O Ce O Ce O Ce", "tags": "011100111010010010100100011001100000111000110001110100000111101111111011211212222112122221111221122112222122121211212221211211122221121111121211111111111111111111111111", "positions_angstrom": [[3.092, 1.121, 7.402], [9.799, 9.533, 10.625], [5.255, 6.004, 9.687], [4.836, 10.239, 11.352], [2.183, 6.984, 5.61], [3.866, 6.94, 7.651], [1.403, 2.063, 9.515], [9.895, 8.428, 9.418], [3.292, 9.912, 11.621], [9.058, 6.115, 8.32], [2.101, 9.312, 10.712], [5.565, 9.463, 7.243], [1.804, 0.98, 8.367], [0.283, 6.146, 10.378], [3.583, 2.873, 5.588], [0.832, 9.074, 6.249], [1.341, 6.941, 14.958], [8.568, 6.41, 6.809], [2.024, 10.068, 9.262], [7.041, 9.083, 7.805], [3.903, 4.361, 7.885], [8.485, 9.184, 11.518], [1.005, 6.893, 7.922], [4.42, 4.039, 6.37], [9.868, 6.897, 5.92], [5.923, 5.085, 12.229], [5.578, 1.822, 10.596], [9.535, 0.22, 5.241], [8.294, 2.97, 7.87], [9.759, 0.537, 10.062], [5.775, 8.951, 11.618], [8.001, 0.454, 5.774], [0.483, 0.132, 5.976], [3.167, 1.306, 5.796], [6.786, 10.088, 5.036], [8.024, 4.979, 6.187], [8.601, 2.108, 15.269], [9.537, 3.089, 10.18], [1.84, 6.184, 10.865], [7.524, 7.674, 7.051], [7.779, 2.079, 5.595], [0.487, 0.898, 7.422], [7.051, 8.893, 9.372], [10.472, 9.337, 15.169], [7.997, 10.326, 7.303], [5.934, 3.531, 6.577], [3.774, 6.914, 6.007], [8.086, 3.175, 9.489], [0.084, 1.895, 10.504], [2.366, 7.721, 10.683], [7.532, 3.424, 6.519], [2.884, 3.232, 18.347], [3.947, 5.738, 8.758], [5.308, 9.598, 5.646], [4.627, 8.132, 5.295], [0.841, 7.464, 6.398], [4.285, 0.281, 5.229], [7.077, 2.027, 10.045], [4.969, 0.463, 9.866], [0.672, 9.46, 11.514], [7.153, 8.468, 10.92], [4.343, 5.45, 5.542], [10.295, 6.889, 9.038], [6.416, 5.561, 10.744], [9.47, 5.233, 13.908], [7.658, 3.359, 14.868], [0.51, 1.824, 12.052], [2.748, 5.423, 9.776], [7.319, 6.882, 11.087], [1.712, 0.873, 5.164], [0.791, 8.136, 15.885], [7.73, 6.7, 18.282], [3.836, 3.234, 21.958], [6.55, 8.475, 18.404], [5.281, 3.39, 17.978], [9.036, 8.48, 23.912], [1.481, 8.616, 18.624], [10.333, 3.229, 23.54], [2.422, 8.482, 22.439], [5.085, 3.23, 23.542], [6.556, 10.23, 22.15], [6.538, 1.753, 17.99], [5.089, 6.937, 18.014], [9.085, 6.729, 21.954], [9.175, 10.023, 19.688], [9.036, 1.482, 23.912], [10.333, 6.729, 23.54], [10.334, 10.229, 23.541], [7.67, 1.48, 22.436], [1.528, 4.78, 18.498], [2.606, 8.418, 20.334], [4.195, 3.359, 19.882], [5.848, 5.264, 16.136], [9.085, 10.229, 21.955], [3.787, 8.483, 23.916], [6.374, 5.159, 18.058], [2.293, 1.437, 16.458], [3.786, 4.986, 23.916], [2.42, 4.983, 22.44], [3.961, 6.819, 19.822], [1.909, 4.735, 16.523], [0.977, 4.98, 23.962], [3.786, 1.483, 23.915], [9.036, 4.981, 23.913], [1.308, 6.732, 22.151], [0.369, 2.872, 18.828], [9.087, 3.23, 21.954], [6.23, 8.479, 23.96], [3.137, 10.2, 18.39], [6.558, 3.229, 22.151], [7.83, 7.394, 14.815], [5.084, 10.229, 23.541], [1.804, 1.436, 18.41], [2.643, 4.947, 20.293], [6.229, 1.48, 23.963], [5.215, 5.134, 19.84], [1.307, 3.23, 22.153], [1.308, 10.232, 22.152], [7.671, 4.98, 22.437], [8.369, 1.448, 19.99], [2.42, 1.481, 22.441], [9.034, 6.746, 19.825], [8.417, 9.422, 17.966], [7.67, 8.48, 22.437], [4.4, 10.422, 19.948], [10.269, 5.259, 19.314], [2.772, 1.483, 20.283], [3.836, 10.231, 21.957], [5.084, 6.729, 23.54], [6.557, 6.729, 22.15], [3.836, 6.733, 21.956], [5.15, 8.483, 20.003], [10.174, 2.624, 15.27], [0.978, 8.48, 23.964], [7.972, 5.009, 20.396], [7.777, 3.548, 18.25], [9.102, 3.386, 19.722], [5.376, 1.771, 20.004], [0.096, 7.697, 17.287], [0.978, 1.479, 23.964], [4.762, 2.866, 14.178], [6.229, 4.979, 23.962], [7.832, 8.497, 20.3], [2.458, 6.686, 18.388], [2.198, 8.731, 16.572], [3.916, 3.907, 12.611], [2.025, 5.397, 12.256], [6.082, 10.417, 18.751], [2.114, 3.015, 14.023], [0.881, 4.784, 14.359], [4.308, 8.189, 14.974], [10.389, 8.276, 19.899], [0.452, 10.471, 18.76], [7.382, 4.55, 9.942], [6.28, 9.119, 16.476], [4.658, 3.125, 10.681], [0.819, 1.044, 14.092], [3.814, 3.194, 15.978], [5.456, 1.064, 12.106], [8.739, 0.752, 14.334], [2.624, 0.04, 14.222], [7.364, 5.43, 14.325], [8.021, 1.372, 16.641], [8.205, 9.389, 15.622], [5.133, 1.339, 16.54], [3.634, 6.651, 15.99], [3.567, 5.146, 14.504], [3.88, 10.174, 15.846]]}, "structure_after_r2SCAN": {"cell_angstrom": [10.5, 10.5, 29.0], "elements": "O Si O Si O O O O O O Si O Si O O O O Si O Si O O O Si O O Si O O O O Si Si Si O O Si O Si O O O O O O O Si Si Si O Si O Si Si O Si O O O O Si O Si Si O O O O O O Si O O Hf O O Hf Hf Hf Hf O Hf O O Hf O Hf Hf Hf Hf O Hf O O O Hf O O Hf Hf O O O O O O O O O O O Hf Hf O O O O O Hf O Hf Hf O Hf Hf O O O Hf O O O O O O O Hf O O O O O O O O Ce O O O Ce O O O O O O Ce Ce O O O Ce O Ce O Ce O Ce", "tags": "011100111010010010100100011001100000111000110001110100000111101111111011211212222112122221111221122112222122121211212221211211122221121111121211111111111111111111111111", "positions_angstrom": [[3.092, 1.121, 7.402], [9.887, 9.578, 10.592], [5.305, 6.064, 9.587], [4.936, 10.152, 11.41], [2.183, 6.984, 5.61], [3.866, 6.94, 7.651], [1.449, 2.15, 9.431], [9.9, 8.485, 9.361], [3.384, 9.836, 11.639], [9.058, 6.115, 8.32], [2.183, 9.353, 10.682], [5.565, 9.463, 7.243], [1.804, 0.98, 8.367], [0.316, 6.221, 10.352], [3.583, 2.873, 5.588], [0.832, 9.074, 6.249], [1.488, 7.69, 14.588], [8.568, 6.41, 6.809], [2.074, 10.138, 9.274], [7.041, 9.083, 7.805], [3.903, 4.361, 7.885], [8.557, 9.254, 11.475], [1.005, 6.893, 7.922], [4.42, 4.039, 6.37], [9.868, 6.897, 5.92], [5.883, 5.308, 12.096], [5.705, 1.771, 10.766], [9.535, 0.22, 5.241], [8.294, 2.97, 7.87], [9.88, 0.61, 10.109], [5.863, 8.841, 11.64], [8.001, 0.454, 5.774], [0.483, 0.132, 5.976], [3.167, 1.306, 5.796], [6.786, 10.088, 5.036], [8.024, 4.979, 6.187], [8.542, 2.915, 14.908], [9.582, 3.178, 10.129], [1.878, 6.344, 10.777], [7.524, 7.674, 7.051], [7.779, 2.079, 5.595], [0.487, 0.898, 7.422], [7.062, 8.924, 9.368], [10.595, 10.097, 14.791], [7.997, 10.326, 7.303], [5.934, 3.531, 6.577], [3.774, 6.914, 6.007], [8.108, 3.171, 9.487], [0.164, 2.018, 10.448], [2.468, 7.796, 10.392], [7.532, 3.424, 6.519], [2.907, 4.03, 17.996], [3.947, 5.738, 8.758], [5.308, 9.598, 5.646], [4.627, 8.132, 5.295], [0.841, 7.464, 6.398], [4.285, 0.281, 5.229], [7.187, 2.019, 10.176], [5.088, 0.449, 9.977], [0.752, 9.407, 11.465], [7.255, 8.488, 10.889], [4.343, 5.45, 5.542], [10.28, 6.934, 9.01], [6.471, 5.636, 10.626], [9.356, 6.097, 13.795], [7.533, 4.045, 14.375], [0.681, 2.111, 11.955], [2.825, 5.384, 9.875], [7.476, 6.894, 10.99], [1.712, 0.873, 5.164], [0.968, 8.924, 15.491], [7.816, 7.598, 17.932], [3.898, 4.084, 21.583], [6.564, 9.306, 18.0], [5.331, 4.311, 17.62], [9.098, 9.33, 23.537], [1.565, 9.446, 18.235], [10.395, 4.079, 23.166], [2.484, 9.331, 22.065], [5.147, 4.079, 23.167], [6.619, 11.079, 21.775], [6.569, 2.589, 17.701], [5.146, 7.686, 17.665], [9.148, 7.578, 21.58], [9.176, 10.854, 19.266], [9.098, 2.332, 23.537], [10.395, 7.578, 23.165], [10.396, 11.078, 23.166], [7.732, 2.329, 22.062], [1.566, 5.61, 18.164], [2.642, 9.214, 19.966], [4.234, 4.207, 19.518], [6.308, 6.205, 15.893], [9.147, 11.078, 21.58], [3.849, 9.332, 23.541], [6.547, 5.982, 17.887], [2.213, 2.171, 16.138], [3.849, 5.836, 23.541], [2.483, 5.832, 22.066], [4.013, 7.641, 19.452], [1.954, 5.546, 16.186], [1.04, 5.83, 23.588], [3.849, 2.332, 23.54], [9.099, 5.831, 23.538], [1.37, 7.581, 21.776], [0.429, 3.7, 18.519], [9.149, 4.08, 21.579], [6.292, 9.328, 23.585], [3.143, 11.009, 18.1], [6.62, 4.079, 21.777], [7.819, 8.38, 14.408], [5.146, 11.078, 23.166], [1.83, 2.217, 18.11], [2.68, 5.776, 19.922], [6.291, 2.329, 23.588], [5.27, 5.964, 19.579], [1.37, 4.08, 21.778], [1.37, 11.081, 21.777], [7.733, 5.829, 22.062], [8.422, 2.294, 19.63], [2.482, 2.331, 22.066], [9.108, 7.618, 19.468], [8.446, 10.234, 17.535], [7.732, 9.33, 22.062], [4.467, 11.251, 19.585], [10.299, 6.094, 18.928], [2.829, 2.332, 19.941], [3.898, 11.081, 21.582], [5.146, 7.579, 23.166], [6.619, 7.579, 21.775], [3.899, 7.582, 21.581], [5.185, 9.307, 19.603], [10.065, 3.54, 15.041], [1.041, 9.33, 23.589], [7.98, 5.863, 19.973], [7.862, 4.34, 17.896], [9.173, 4.217, 19.376], [5.419, 2.632, 19.635], [0.245, 8.495, 16.881], [1.041, 2.329, 23.59], [4.523, 2.963, 13.983], [6.291, 5.828, 23.588], [7.888, 9.335, 19.929], [2.53, 7.489, 18.008], [2.38, 9.529, 16.161], [3.869, 4.217, 12.463], [2.061, 5.84, 12.277], [6.242, 11.244, 18.516], [2.06, 3.763, 13.915], [0.756, 5.515, 14.207], [4.393, 8.819, 14.461], [10.44, 9.133, 19.485], [0.453, 11.295, 18.348], [7.371, 4.548, 9.877], [6.139, 9.977, 16.138], [4.774, 3.06, 10.834], [0.854, 1.775, 14.084], [3.772, 3.85, 15.771], [5.61, 0.912, 12.239], [8.85, 1.565, 14.01], [2.686, 0.75, 13.854], [7.24, 6.17, 14.006], [7.932, 2.178, 16.251], [8.247, 10.16, 15.201], [5.047, 2.092, 16.469], [3.745, 7.391, 15.614], [4.077, 5.618, 14.37], [4.125, 10.936, 15.258]]}, "run_times": ["melt and quench of 2 cells with the learned potential PET-MAD, 64 runs (168 atoms): 2,114 to 5,692 s each on 4 vCPUs (AMD EPYC, Intel Xeon).", "r²SCAN relaxation, 128 runs (168 atoms): 595 to 18,327 s each on 16 vCPUs (AMD EPYC, Intel Xeon).", "HSE06 single point, 4 runs (168 atoms): 548 to 1,435 s each on 16 vCPUs (AMD EPYC, Intel Xeon)."]}